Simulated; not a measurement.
{"formula": "Y2Ag3SbSe6", "space_group": "C2/m", "property": "Bader charges", "method": {"name": "r²SCAN, with Bader's analysis of the density", "program": "our DFT code", "known_error": "In our tests on over 100 crystals, our DFT code's and VASP's mean charges of an element differed by 0.01 e in the median, and by about 0.3 e at most, in perchlorates, where our DFT code's match a calculation with all the electrons."}, "notes": ["Sites are numbered by element in the order of the structure's list, and are given only where an element's atoms differ by 0.05 e or more.", "A Bader charge is not an oxidation state: in a salt it's usually smaller, and in an alloy it also counts how the atoms share the space.", "Our own script averages the atoms' charges, and gives any maximum of the density on a bond between two like atoms of a non-metal or metalloid to those atoms.", "The values leave out spin–orbit coupling.", "The remaining notes are on the crystal's structure and ground state.", "r²SCAN puts Cu's and Ag's filled d levels too high, so such a compound's gap is typically 0.6 to 1.1 eV too narrow, and can close."], "values": {"mean_charges_e": {"Ag": 0.42, "Y": 1.96, "Sb": 1.02, "Se": -1.04}, "charges_of_unlike_sites_e": {"Se1": -1.04, "Se2": -1.19, "Se3": -0.88}, "mean_basin_volumes_Å3": {"Ag": 19.9, "Y": 15.3, "Sb": 22.0, "Se": 29.4}}, "structure": {"cell": {"a": 17.581, "b": 4.138, "c": 8.072, "beta": 100.73}, "sites": [["Ag", "2a", 0, 0, 0], ["Ag", "4i", 0.3306, 0, 0.6769], ["Y", "4i", 0.333, 0, 0.1722], ["Sb", "2c", 0, 0, 0.5], ["Se", "4i", 0.1659, 0, 0.5803], ["Se", "4i", 0.1667, 0, 0.0757], ["Se", "4i", 0.5, 0, 0.2495]], "relaxed_in": "r²SCAN", "starting_structure": "a calculated one from the Alexandria database"}, "ground_state": {"method": "r²SCAN", "program": "our DFT code", "energy_above_hull_meV_per_atom": 39, "magnetic_order": "none"}, "run_times": {"this_property": ["Our DFT code, r²SCAN single point with Bader charges (12 atoms, 162 k-points): 40 s on 4 vCPUs (AMD EPYC)."]}}